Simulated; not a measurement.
{"series": "Guests on Se's site in MoSe2 (P6_3/mmc)", "what_changes": "the guest", "about": "These values are gathered from the members' own records, and the series may have further members that aren't given here. A pair of members is compared in the methods that have both. The methods disagree on it if two put it in opposite orders, each by more than any stated margin, and it's otherwise too close to tell if one is within that margin. Signs are counted likewise. A percentage is null where the mean size is within the margin. Agreement between methods doesn't show that they're right.", "quantities": [{"quantity": "the donor level, at which it stops being positive, in eV below the conduction-band bottom", "methods_and_checks": ["Each member is one guest atom in a supercell at one k-point, corrected for the cell's size, and usually by a larger cell in r²SCAN, which in narrow gaps has four. With VASP its structures were searched for in PBEsol and relaxed in r²SCAN, with rVV10 where that is named. The hybrids HSE06 and DD-RSH-CAM, in our DFT code, start mainly from those and from each other's, and r²SCAN's levels are set against HSE06's band edges, so the three aren't independent. Spin–orbit coupling is left out. Where an element has several sites, members may be on different ones. A value that isn't settled is left out, and the members' own records have further doubts. On 104 measured levels r²SCAN was 14% of the gap off on average, which passed our mark. It missed on 3d metals on a site and in Ge. On 105 measured levels HSE06 was 13% of the gap off on average, which passed our mark. It missed on 3d metals on a site, on interstitials and in Ge. On 98 measured levels DD-RSH-CAM was 16% of the gap off on average, which passed our mark. It missed on 3d metals on a site, on interstitials, in Ge, on single acceptors, on interstitial hydrogen and on 3d metals. The tests of the method as it's run here weren't blind: the calculation, and our rules for which values count, were refined after results on those cases had been seen, though nothing was fitted to them. In earlier blind tests against measurement, all three passed our mark on hydrogen and missed it on single donors, and r²SCAN passed it on 3d metals and missed it on single acceptors. A level in the gap is never negative, so the tally of signs says nothing here."], "members": [{"member": "H", "r²SCAN+rVV10": 0.98, "HSE06": 1.11, "DD-RSH-CAM": 1.1}, {"member": "B", "note": "None was found in each method."}, {"member": "C", "note": "None is counted, though there may be one, in each method."}, {"member": "N", "note": "None was found in each method."}, {"member": "O", "note": "None was found in each method."}, {"member": "F", "r²SCAN+rVV10": 0.56, "HSE06": 0.76, "DD-RSH-CAM": 0.77}, {"member": "Si", "note": "None was found in r²SCAN+rVV10. None is counted, though there may be one, in HSE06 and DD-RSH-CAM."}, {"member": "P", "note": "None was found in each method."}, {"member": "S", "note": "None was found in each method."}, {"member": "Cl", "r²SCAN+rVV10": 0.31, "HSE06": 0.43, "DD-RSH-CAM": 0.44}, {"member": "Ge", "note": "None was found in HSE06 and DD-RSH-CAM. None is counted, though there may be one, in r²SCAN+rVV10."}, {"member": "As", "note": "None was found in each method."}, {"member": "Br", "r²SCAN+rVV10": 0.32, "HSE06": 0.43, "DD-RSH-CAM": 0.45}, {"member": "Sn", "note": "None was found in r²SCAN+rVV10. None is counted, though there may be one, in HSE06 and DD-RSH-CAM."}, {"member": "Sb", "note": "None was found in each method."}, {"member": "Te", "note": "None was found in each method."}, {"member": "I", "r²SCAN+rVV10": 0.32, "HSE06": 0.44, "DD-RSH-CAM": 0.45}, {"member": "Bi", "note": "None was found in each method."}], "agreement": {"margin": 0.05, "all methods": {"on_each_member's_sign": {"agree": 5, "disagree": 0}, "on_each_pair's_order": {"agree": 7, "disagree": 0, "too_close_to_tell": 3}}, "HSE06 against r²SCAN+rVV10": {"on_each_member's_sign": {"agree": 5, "disagree": 0}, "on_each_pair's_order": {"agree": 7, "disagree": 0, "too_close_to_tell": 3}, "mean_difference": 0.136, "mean_absolute_difference_as_percent_of_the_mean_size": 27.3, "mean_absolute_difference_in_changes_between_members_as_percent_of_their_mean_size": 12.0}, "DD-RSH-CAM against r²SCAN+rVV10": {"on_each_member's_sign": {"agree": 5, "disagree": 0}, "on_each_pair's_order": {"agree": 7, "disagree": 0, "too_close_to_tell": 3}, "mean_difference": 0.144, "mean_absolute_difference_as_percent_of_the_mean_size": 28.9, "mean_absolute_difference_in_changes_between_members_as_percent_of_their_mean_size": 11.4}}}, {"quantity": "the acceptor level, at which it turns negative, in eV above the valence-band top", "methods_and_checks": ["Each member is one guest atom in a supercell at one k-point, corrected for the cell's size, and usually by a larger cell in r²SCAN, which in narrow gaps has four. With VASP its structures were searched for in PBEsol and relaxed in r²SCAN, with rVV10 where that is named. The hybrids HSE06 and DD-RSH-CAM, in our DFT code, start mainly from those and from each other's, and r²SCAN's levels are set against HSE06's band edges, so the three aren't independent. Spin–orbit coupling is left out. Where an element has several sites, members may be on different ones. A value that isn't settled is left out, and the members' own records have further doubts. On 104 measured levels r²SCAN was 14% of the gap off on average, which passed our mark. It missed on 3d metals on a site and in Ge. On 105 measured levels HSE06 was 13% of the gap off on average, which passed our mark. It missed on 3d metals on a site, on interstitials and in Ge. On 98 measured levels DD-RSH-CAM was 16% of the gap off on average, which passed our mark. It missed on 3d metals on a site, on interstitials, in Ge, on single acceptors, on interstitial hydrogen and on 3d metals. The tests of the method as it's run here weren't blind: the calculation, and our rules for which values count, were refined after results on those cases had been seen, though nothing was fitted to them. In earlier blind tests against measurement, all three passed our mark on hydrogen and missed it on single donors, and r²SCAN passed it on 3d metals and missed it on single acceptors. A level in the gap is never negative, so the tally of signs says nothing here."], "members": [{"member": "H", "r²SCAN+rVV10": 0.82, "HSE06": 0.66, "DD-RSH-CAM": 0.64}, {"member": "B", "r²SCAN+rVV10": 0.26, "HSE06": 0.16, "DD-RSH-CAM": 0.19}, {"member": "C", "r²SCAN+rVV10": 0.8, "HSE06": 0.76, "DD-RSH-CAM": 0.78}, {"member": "N", "note": "A spread carrier makes it less sure in HSE06 and DD-RSH-CAM.", "r²SCAN+rVV10": 0.24, "HSE06": 0.42, "DD-RSH-CAM": 0.45}, {"member": "O", "note": "None was found in each method."}, {"member": "F", "r²SCAN+rVV10": 1.37, "HSE06": 1.35, "DD-RSH-CAM": 1.35}, {"member": "Si", "r²SCAN+rVV10": 0.55, "HSE06": 0.57, "DD-RSH-CAM": 0.59}, {"member": "P", "note": "It is probably shallower than is given in r²SCAN+rVV10. A spread carrier makes it less sure in HSE06 and DD-RSH-CAM.", "r²SCAN+rVV10": 0.07, "HSE06": 0.2, "DD-RSH-CAM": 0.23}, {"member": "S", "note": "None was found in each method."}, {"member": "Cl", "r²SCAN+rVV10": 1.34, "HSE06": 1.27, "DD-RSH-CAM": 1.23}, {"member": "Ge", "note": "It isn't settled in r²SCAN+rVV10.", "HSE06": 0.44, "DD-RSH-CAM": 0.45}, {"member": "As", "note": "A hydrogen-like model gives it in r²SCAN+rVV10. A spread carrier makes it less sure in HSE06 and DD-RSH-CAM.", "r²SCAN+rVV10": 0.08, "HSE06": 0.12, "DD-RSH-CAM": 0.15}, {"member": "Br", "r²SCAN+rVV10": 1.32, "HSE06": 1.25, "DD-RSH-CAM": 1.21}, {"member": "Sn", "r²SCAN+rVV10": 0.62, "HSE06": 0.56, "DD-RSH-CAM": 0.59}, {"member": "Sb", "note": "A hydrogen-like model gives it in r²SCAN+rVV10. A spread carrier makes it less sure in HSE06 and DD-RSH-CAM.", "r²SCAN+rVV10": 0.08, "HSE06": 0.09, "DD-RSH-CAM": 0.13}, {"member": "Te", "note": "None was found in each method."}, {"member": "I", "r²SCAN+rVV10": 1.3, "HSE06": 1.26, "DD-RSH-CAM": 1.21}, {"member": "Bi", "r²SCAN+rVV10": 0.27, "HSE06": 0.15, "DD-RSH-CAM": 0.18}], "agreement": {"margin": 0.05, "all methods": {"on_each_member's_sign": {"agree": 15, "disagree": 0}, "on_each_pair's_order": {"agree": 84, "disagree": 0, "too_close_to_tell": 21}}, "DD-RSH-CAM against HSE06": {"on_each_member's_sign": {"agree": 15, "disagree": 0}, "on_each_pair's_order": {"agree": 91, "disagree": 0, "too_close_to_tell": 14}, "mean_difference": 0.008, "mean_absolute_difference_as_percent_of_the_mean_size": 4.5, "mean_absolute_difference_in_changes_between_members_as_percent_of_their_mean_size": 6.2}, "r²SCAN+rVV10 against HSE06": {"on_each_member's_sign": {"agree": 14, "disagree": 0}, "on_each_pair's_order": {"agree": 74, "disagree": 0, "too_close_to_tell": 17}, "mean_difference": 0.0214, "mean_absolute_difference_as_percent_of_the_mean_size": 12.0, "mean_absolute_difference_in_changes_between_members_as_percent_of_their_mean_size": 19.1}}}, {"quantity": "formation energy from the elements at 0 K, with the Fermi level in mid-gap, in eV", "methods_and_checks": ["The guest comes from its element at 0 K, and any atom that it replaces returns to its own, so no compound limits their chemical potentials. The Fermi level is in the middle of HSE06's gap, and each method has its own lowest charge there. The elements have r²SCAN's structures and magnetic orders in each method, but for weak moments and moves worth under 0.05 eV, and any change that r²SCAN found in a larger supercell is added in each. Unless it's noted otherwise, the r²SCAN and rev-vdW-DF2 values are VASP's, shifted by our DFT code's difference from it on single points in r²SCAN. The HSE06 value comes from the same code and supercells as its levels, with no dispersion forces. The rev-vdW-DF2 value comes from single points in VASP on r²SCAN's structures and spins, at each charge within 0.5 eV of the lowest in r²SCAN. HSE06's and rev-vdW-DF2's formation energies haven't been checked against measurements."], "members": [{"member": "H", "note": "The charge in mid-gap is 0 in r²SCAN+rVV10, −1 in HSE06, 0 in rev-vdW-DF2.", "r²SCAN+rVV10": 2.55, "HSE06": 2.42, "rev-vdW-DF2": 2.56}, {"member": "B", "r²SCAN+rVV10": 3.09, "HSE06": 2.88, "rev-vdW-DF2": 3.03}, {"member": "C", "r²SCAN+rVV10": 3.36, "HSE06": 3.44, "rev-vdW-DF2": 3.24}, {"member": "N", "r²SCAN+rVV10": 1.28, "HSE06": 1.56, "rev-vdW-DF2": 1.24}, {"member": "O", "r²SCAN+rVV10": -1.39, "HSE06": -1.02, "rev-vdW-DF2": -1.44}, {"member": "F", "note": "The charge in mid-gap is +1 in r²SCAN+rVV10, 0 in HSE06, +1 in rev-vdW-DF2.", "r²SCAN+rVV10": -0.89, "HSE06": -0.51, "rev-vdW-DF2": -0.72}, {"member": "Si", "r²SCAN+rVV10": 2.72, "HSE06": 2.57, "rev-vdW-DF2": 2.56}, {"member": "P", "r²SCAN+rVV10": 0.97, "HSE06": 0.86, "rev-vdW-DF2": 0.88}, {"member": "S", "r²SCAN+rVV10": -0.34, "HSE06": -0.28, "rev-vdW-DF2": -0.37}, {"member": "Cl", "r²SCAN+rVV10": 0.3, "HSE06": 0.72, "rev-vdW-DF2": 0.31}, {"member": "Ge", "r²SCAN+rVV10": 2.64, "HSE06": 2.51, "rev-vdW-DF2": 2.43}, {"member": "As", "r²SCAN+rVV10": 1.07, "HSE06": 0.98, "rev-vdW-DF2": 1.0}, {"member": "Br", "r²SCAN+rVV10": 1.0, "HSE06": 1.16, "rev-vdW-DF2": 0.99}, {"member": "Sn", "r²SCAN+rVV10": 2.83, "HSE06": 2.79, "rev-vdW-DF2": 2.58}, {"member": "Sb", "r²SCAN+rVV10": 1.67, "HSE06": 1.53, "rev-vdW-DF2": 1.56}, {"member": "Te", "r²SCAN+rVV10": 0.78, "HSE06": 0.73, "rev-vdW-DF2": 0.72}, {"member": "I", "r²SCAN+rVV10": 1.68, "HSE06": 1.78, "rev-vdW-DF2": 1.56}, {"member": "Bi", "r²SCAN+rVV10": 1.94, "HSE06": 1.85, "rev-vdW-DF2": 1.85}], "agreement": {"margin": 0.1, "all methods": {"on_each_member's_sign": {"agree": 18, "disagree": 0}, "on_each_pair's_order": {"agree": 140, "disagree": 0, "too_close_to_tell": 13}}, "HSE06 against r²SCAN+rVV10": {"on_each_member's_sign": {"agree": 18, "disagree": 0}, "on_each_pair's_order": {"agree": 143, "disagree": 0, "too_close_to_tell": 10}, "mean_difference": 0.0394, "mean_absolute_difference_as_percent_of_the_mean_size": 9.8, "mean_absolute_difference_in_changes_between_members_as_percent_of_their_mean_size": 14.5}, "rev-vdW-DF2 against r²SCAN+rVV10": {"on_each_member's_sign": {"agree": 18, "disagree": 0}, "on_each_pair's_order": {"agree": 144, "disagree": 0, "too_close_to_tell": 9}, "mean_difference": -0.0711, "mean_absolute_difference_as_percent_of_the_mean_size": 5.4, "mean_absolute_difference_in_changes_between_members_as_percent_of_their_mean_size": 6.4}}}, {"quantity": "its charge with the Fermi level in mid-gap", "methods_and_checks": ["Each member is one guest atom in a supercell at one k-point, corrected for the cell's size, and usually by a larger cell in r²SCAN, which in narrow gaps has four. With VASP its structures were searched for in PBEsol and relaxed in r²SCAN, with rVV10 where that is named. The hybrids HSE06 and DD-RSH-CAM, in our DFT code, start mainly from those and from each other's, and r²SCAN's levels are set against HSE06's band edges, so the three aren't independent. Spin–orbit coupling is left out. Where an element has several sites, members may be on different ones. A value that isn't settled is left out, and the members' own records have further doubts. On 104 measured levels r²SCAN was 14% of the gap off on average, which passed our mark. It missed on 3d metals on a site and in Ge. On 105 measured levels HSE06 was 13% of the gap off on average, which passed our mark. It missed on 3d metals on a site, on interstitials and in Ge. On 98 measured levels DD-RSH-CAM was 16% of the gap off on average, which passed our mark. It missed on 3d metals on a site, on interstitials, in Ge, on single acceptors, on interstitial hydrogen and on 3d metals. The tests of the method as it's run here weren't blind: the calculation, and our rules for which values count, were refined after results on those cases had been seen, though nothing was fitted to them. In earlier blind tests against measurement, all three passed our mark on hydrogen and missed it on single donors, and r²SCAN passed it on 3d metals and missed it on single acceptors. In the tallies, a charge of 0 or two equal charges count as too close to tell."], "members": [{"member": "H", "r²SCAN+rVV10": 0.0, "HSE06": -1.0, "DD-RSH-CAM": -1.0}, {"member": "B", "r²SCAN+rVV10": -1.0, "HSE06": -1.0, "DD-RSH-CAM": -1.0}, {"member": "C", "r²SCAN+rVV10": 0.0, "HSE06": 0.0, "DD-RSH-CAM": 0.0}, {"member": "N", "r²SCAN+rVV10": -1.0, "HSE06": -1.0, "DD-RSH-CAM": -1.0}, {"member": "O", "r²SCAN+rVV10": 0.0, "HSE06": 0.0, "DD-RSH-CAM": 0.0}, {"member": "F", "r²SCAN+rVV10": 1.0, "HSE06": 0.0, "DD-RSH-CAM": 0.0}, {"member": "Si", "r²SCAN+rVV10": -1.0, "HSE06": -1.0, "DD-RSH-CAM": -1.0}, {"member": "P", "r²SCAN+rVV10": -1.0, "HSE06": -1.0, "DD-RSH-CAM": -1.0}, {"member": "S", "r²SCAN+rVV10": 0.0, "HSE06": 0.0, "DD-RSH-CAM": 0.0}, {"member": "Cl", "r²SCAN+rVV10": 1.0, "HSE06": 1.0, "DD-RSH-CAM": 1.0}, {"member": "Ge", "r²SCAN+rVV10": -1.0, "HSE06": -1.0, "DD-RSH-CAM": -1.0}, {"member": "As", "r²SCAN+rVV10": -1.0, "HSE06": -1.0, "DD-RSH-CAM": -1.0}, {"member": "Br", "r²SCAN+rVV10": 1.0, "HSE06": 1.0, "DD-RSH-CAM": 1.0}, {"member": "Sn", "r²SCAN+rVV10": -1.0, "HSE06": -1.0, "DD-RSH-CAM": -1.0}, {"member": "Sb", "r²SCAN+rVV10": -1.0, "HSE06": -1.0, "DD-RSH-CAM": -1.0}, {"member": "Te", "r²SCAN+rVV10": 0.0, "HSE06": 0.0, "DD-RSH-CAM": 0.0}, {"member": "I", "r²SCAN+rVV10": 1.0, "HSE06": 1.0, "DD-RSH-CAM": 1.0}, {"member": "Bi", "r²SCAN+rVV10": -1.0, "HSE06": -1.0, "DD-RSH-CAM": -1.0}], "agreement": {"all methods": {"on_each_member's_sign": {"agree": 12, "disagree": 0, "too_close_to_tell": 6}, "on_each_pair's_order": {"agree": 88, "disagree": 0, "too_close_to_tell": 65}}, "HSE06 against r²SCAN+rVV10": {"on_each_member's_sign": {"agree": 12, "disagree": 0, "too_close_to_tell": 6}, "on_each_pair's_order": {"agree": 88, "disagree": 0, "too_close_to_tell": 65}, "mean_difference": -0.111, "mean_absolute_difference_as_percent_of_the_mean_size": 15.4, "mean_absolute_difference_in_changes_between_members_as_percent_of_their_mean_size": 23.4}, "DD-RSH-CAM against r²SCAN+rVV10": {"on_each_member's_sign": {"agree": 12, "disagree": 0, "too_close_to_tell": 6}, "on_each_pair's_order": {"agree": 88, "disagree": 0, "too_close_to_tell": 65}, "mean_difference": -0.111, "mean_absolute_difference_as_percent_of_the_mean_size": 15.4, "mean_absolute_difference_in_changes_between_members_as_percent_of_their_mean_size": 23.4}}}, {"quantity": "the distance from the guest to its nearest atom at that charge, in Å", "methods_and_checks": ["It is VASP's, in the first supercell, after a search in PBEsol, and wasn't checked against measurement. Each functional relaxes from the last one's structure, and stops once it's predicted to gain under 8 meV more (16 in r²SCAN, after its first step), so distances may be a few hundredths of an Å off its own minimum, or still the last one's."], "members": [{"member": "H", "r²SCAN+rVV10": 2.04}, {"member": "B", "r²SCAN+rVV10": 2.12}, {"member": "C", "r²SCAN+rVV10": 2.0}, {"member": "N", "r²SCAN+rVV10": 2.0}, {"member": "O", "r²SCAN+rVV10": 2.07}, {"member": "F", "r²SCAN+rVV10": 2.22}, {"member": "Si", "r²SCAN+rVV10": 2.47}, {"member": "P", "r²SCAN+rVV10": 2.44}, {"member": "S", "r²SCAN+rVV10": 2.4}, {"member": "Cl", "r²SCAN+rVV10": 2.44}, {"member": "Ge", "r²SCAN+rVV10": 2.54}, {"member": "As", "r²SCAN+rVV10": 2.55}, {"member": "Br", "r²SCAN+rVV10": 2.57}, {"member": "Sn", "r²SCAN+rVV10": 2.84}, {"member": "Sb", "r²SCAN+rVV10": 2.73}, {"member": "Te", "r²SCAN+rVV10": 2.69}, {"member": "I", "r²SCAN+rVV10": 2.71}, {"member": "Bi", "r²SCAN+rVV10": 2.82}]}]}